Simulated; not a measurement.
{"formula": "CaZn2As2", "space_group": "P-3m1", "property": "Raman spectrum", "method": {"name": "harmonic modes at Γ, from force constants, Born charges and Raman tensors by perturbation theory in r²SCAN, with Placzek's formula for a powder's areas at 532 nm and 300 K, off resonance", "program": "The DFT code, with our own scripts for the modes, their symmetries and their areas", "known_error": "In our tests on 40 insulators, half of 110 measured Raman lines were met within 1.4%, and nine in ten within 7%; the line of largest area was the one that is measured strongest in 8 of 10 crystals (whose spectra we took from memory), and no efficiency was set against a measured one."}, "notes": ["Strongest means of largest area. Widths aren't calculated, and a narrow line may stand taller.", "Only a few kinds of bond are examined in naming a mode's motion, so it may also stretch others."], "caution": "Some of these results are doubtful; see the notes after them.", "values": {"lines_allowed_by_symmetry": 4, "strongest_line_cm-1": 70, "strongest_line_percent_of_area": 50, "strongest_line_efficiency_1e-9_per_cm_per_sr": 1300, "total_efficiency_1e-9_per_cm_per_sr": 2600, "lines": [{"frequency_cm-1": 70, "symmetry": "Eg", "area_percent_of_strongest": 100, "kinetic_energy_and_motion": "Zn 52%, As 48%"}, {"frequency_cm-1": 124, "symmetry": "A1g", "area_percent_of_strongest": 57, "kinetic_energy_and_motion": "Zn 94%"}, {"frequency_cm-1": 188, "symmetry": "A1g", "area_percent_of_strongest": 41, "kinetic_energy_and_motion": "As 94%"}, {"frequency_cm-1": 200, "symmetry": "Eg", "area_percent_of_strongest": "<1", "kinetic_energy_and_motion": "As 52%, Zn 48%; stretches Zn–As"}], "optical_modes_by_where_symmetry_allows_them": {"Raman": "2A1g + 2Eg", "infrared": "2A2u + 2Eu"}, "mean_electronic_permittivity": 10.85}, "structure": {"cell": {"a": 4.146, "c": 6.99}, "sites": [["Ca", "1a", 0, 0, 0], ["Zn", "2d", "1/3", "2/3", 0.3691], ["As", "2d", "1/3", "2/3", 0.7404]], "relaxed_in": "r²SCAN", "starting_structure": "a measured one from the Crystallography Open Database"}, "ground_state": {"method": "r²SCAN", "program": "dft", "energy_above_hull_meV_per_atom": 0, "magnetic_order": "none"}, "notes_on_the_results": {"notes": ["With a least direct gap of only 0.87 eV in r²SCAN, the Raman strengths are rough, and in our test a gap of 1.2 eV gave ZnO the wrong strongest line. They grow fast as a gap narrows, so any error in the gap shows in them, and a laser of 2.33 eV that is near the real gap, or above it, gives other strengths, by resonance.", "A separate calculation of its harmonic spectrum, by frozen waves, found no imaginary mode at its own wavevectors.", "The remaining notes are on the crystal's structure and ground state.", "At its size, the gap in r²SCAN is typically 20 to 40% too narrow, by our tests, and can be under half the real one."]}, "run_times": {"this_property": ["r²SCAN DFPT Γ-point phonons, permittivity and Born charges with their ground state (5 atoms, 243 k-points, 1,125-point k-mesh for the density and further k-points of its own for the field's response): 39 s on 16 vCPUs (AMD EPYC).", "r²SCAN DFPT Raman tensors and χ⁽²⁾ with their ground state (5 atoms, 144 k-points, 2,025-point k-mesh for the density and further k-points of its own for the field's response): 2.1 min on 16 vCPUs (AMD EPYC).", "Together these used 45 vCPU-minutes."]}}